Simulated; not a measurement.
{"fragment": "OH", "formula": "HO", "covered_by": "CH2CHCH2*, 3 in the cell, or 2.7 a nm²", "face": "Mo(321)", "about": "Part of a network of reactions for the thermal atomic layer deposition of Mo on itself. The slab was cut from the crystal at rev-vdW-DF2's lattice (a = 3.149 Å), and is 8.2 Å thick, with its lowest 45% of atoms held. It has narrow (110) terraces, between close-packed steps. In rev-vdW-DF2's tests of this slab with Cl, CO and an adatom, a finer k-mesh than the energies' moved an energy of adsorption by up to 0.02 eV (0.9%), a wider cell (where the site was the same) by 0.010 eV (0.5%), and more held layers by 0.007 eV (0.4%), where the percentages are of those energies' mean size.", "method": "Plane-wave PAW DFT in our DFT code. rev-vdW-DF2 made the structures and vibrations, from starts that learned potentials proposed, and r²SCAN+rVV10, optB88-vdW and RPBE are single points on those structures. optB88-vdW is close kin to rev-vdW-DF2, so their agreement shows little. RPBE has no dispersion, so it binds large fragments too weakly, to the slab and to each other. A star marks what is adsorbed. Energies are electronic, with no zero-point energy unless they say so. PET-MAD ran with D3 dispersion. The slab is Mo66, with its lowest 30 atoms held, in a cell of 1.11 nm² by 25 Å, with a dipole correction. Its k-mesh is 2×2 shifted for structures and 3×3 for energies, which are extrapolated from a Gaussian smearing of 0.2 eV. Each energy had a search for lower electronic states. rev-vdW-DF2's also tested for a magnet, and the other methods have spin only where it found one. In a bond or a structure the slab's atoms are marked (s) and the layer's (l), and z is from the slab's highest atom under the layer alone. Atoms count as bonded within 1.22 times the sum of their covalent radii plus 0.1 Å, and hollows of different stacking aren't told apart. Wavenumbers are with the slab held still, so by the reduced mass the stretch of a bond to one of its atoms is too low, by up to about half where that atom is much the lighter. The layer is held still too, so the stretch of a heavy atom's bond to one of its light atoms can be several times too low. The layer's copies are spectators, and whatever the equation names is added to them. Every structure has that same count, which stay whole on the slab but are arranged anew, and its energy is taken against the layer alone, as its own search arranged it, which needn't be the lowest way. What is added can squeeze the spectators into the rest of a small cell, which can cost more than on a wide face at this coverage. Only a metal atom that is added, bare or in a complex, may bond to spectators, and not if one of its ligands is their like. Any other bond to one counts as another species, and so as another step. Whether such a layer would form, or last at a process's temperature, isn't tested here.", "the_layer_alone_in_rev-vdW-DF2": {"copies_by_their_bonds": {"C to 1 Mo; C to 2 Mo; C to 3 Mo; H to 1 Mo (×2)": 3}}, "known_errors": ["Against 9 binding energies of H, O and small molecules on Ru, Rh and Ir, derived from measurements, the mean absolute error was 0.33 eV (29% of the mean size) in rev-vdW-DF2, 0.49 (43%) in r²SCAN+rVV10, 0.33 (29%) in optB88-vdW and 0.29 (25%) in RPBE. In rev-vdW-DF2, all of them were too strong. RPBE's error is mostly that of NH₃ and two alkanes, which it binds too weakly or not at all. In rev-vdW-DF2, 7 differences between them of over 0.2 eV (0.61 on average) were 25% off, and 100% had the right sign. So rev-vdW-DF2 missed our pass mark (0.2 eV and 25%, with differences under 50% off and 85% right in sign). Trends between faces are barely tested. No measured case had a halogen, a precursor or a large ligand, or was on Mo or a compound.", "That check is of clean faces. Among spectators only two values were checked, water's binding among O on Ru and CO's barrier to burning among O on Rh (with 0.44 of a layer, against the measured 0.5), and the mean absolute error was 0.18 eV (20% of the mean size) in rev-vdW-DF2, 0.33 (37%) in r²SCAN+rVV10, 0.18 (21%) in optB88-vdW and 0.27 (30%) in RPBE. These are too few for a pass.", "A lower arrangement may exist. A fragment that is no step's reactant has seldom had such a start.", "Of 161 random states and tops on covered faces, a search twice as long from another seed found one lower by over 0.1 eV for 29 (18%), by 1.12 eV at most, and only a higher one for 25. It found one for 1 of the 2 that had none.", "In 14 random cases with no spin in the narrower cells, VASP's r²SCAN+rVV10 gave the saddles' heights over their two ends within 0.008 eV of this program's on average (1.0% of their mean size), and 0.04 eV at worst."], "search": "The learned potential PET-MAD relaxed 68 starts, and then 32 changes to the lowest. Some were set aside, as a spectator broke up (7 starts); it bonded to a spectator (4 starts). Another learned potential relaxed the lowest again. DFT relaxed 4 of the proposed structures.", "reaction": "H2O(g) → OH* + 0.5 H2(g)", "its_energy_eV": {"covered": {"rev-vdW-DF2": -1.58, "r²SCAN+rVV10": -1.7, "optB88-vdW": -1.58, "RPBE": -0.85, "range": "0.85 eV, 60% of their mean size (0.12 eV without RPBE)", "signs": "agree"}, "clean": {"rev-vdW-DF2": -1.81, "r²SCAN+rVV10": -1.99, "optB88-vdW": -1.86, "RPBE": -1.45}}, "rise_from_the_clean_face_eV": {"rev-vdW-DF2": 0.23, "r²SCAN+rVV10": 0.29, "optB88-vdW": 0.28, "RPBE": 0.6, "range": "0.37 eV, 106% of their mean size (0.06 eV without RPBE)", "signs": "agree"}, "in_rev-vdW-DF2": {"bonded": "O to 2 Mo", "bonded_on_the_clean_face": "O to 2 Mo", "bonds_to_the_slab_Å": {"O1–Mo(s)": [2.12, 2.13]}, "own_bonds_Å": {"O1–H2": 0.97}, "bader_charge_e": -0.62, "bader_charges_e": {"O1": -1.18, "H2": 0.55}, "work_function_eV": {"the_layer_alone": 3.6, "with_it": 3.61}, "wavenumbers_cm-1": "140 266 431 508 663 3626", "to_the_nearest_spectators_Å": ["O1–H(l) 2.49", "H2–H(l) 3.25", "H2–H(l) 3.36"], "structure_Å": "O1 0.00 0.00 1.55; H2 0.63 0.65 1.92; Mo(s) -1.27 0.70 -0.01; Mo(s) 0.75 -1.16 -0.05; H(l) -1.78 -1.68 2.02; H(l) 1.01 3.82 1.31; H(l) 3.82 1.41 1.20"}, "run_times": ["a search for a fragment's layers with the learned potential PET-MAD (162 atoms): 6,556 s on 16 vCPUs (AMD EPYC).", "anneals by molecular dynamics, and relaxations with a learned potential, and not DFT (90 atoms): 117 s on one shared H100.", "relaxations with a learned potential, and not DFT, 2 runs (90 to 92 atoms): 1 to 2 s each on one shared H100.", "rev-vdW-DF2 relaxation of a slab in our DFT code, 8 runs (90 to 92 atoms): 65 to 466 s each on 16 vCPUs (AMD EPYC, Intel Xeon).", "rev-vdW-DF2 single point on a slab in our DFT code, with a search for lower electronic states, 4 runs (90 to 92 atoms): 73 to 850 s each on 16 vCPUs (AMD EPYC, Intel Xeon).", "a search for a fragment's poses with the learned potential PET-MAD (68 atoms): 116 s on 16 vCPUs (AMD EPYC).", "a search for a fragment's poses among spectators with the learned potential PET-MAD (92 atoms): 336 s on 16 vCPUs (AMD EPYC).", "r²SCAN+rVV10 single point on a slab in our DFT code, with a search for lower electronic states, 2 runs (90 to 92 atoms): 221 to 496 s each on 16 vCPUs (Intel Xeon).", "optB88-vdW single point on a slab in our DFT code, with a search for lower electronic states, 2 runs (90 to 92 atoms): 55 to 95 s each on 16 vCPUs (AMD EPYC).", "RPBE single point on a slab in our DFT code, with a search for lower electronic states, 2 runs (90 to 92 atoms): 47 to 58 s each on 16 vCPUs (AMD EPYC).", "rev-vdW-DF2 force constants of an adsorbate by finite differences in our DFT code (92 atoms): 425 s on 16 vCPUs (Intel Xeon)."]}